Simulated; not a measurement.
{"material": "amorphous SiO₂/largely crystalline HfO₂ with an oxide layer of 50% La and 50% Lu, at 3.6×10¹⁴ cations/cm²", "family": "thinner and thicker dipole layers between amorphous silica and largely crystalline hafnia", "design": {"dopant": "Lu", "codopant": "La", "share": 50, "cations": 4}, "added_cations_1e14_per_cm2": {"La": 1.81, "Lu": 1.81}, "method": "Learned potentials made this structure. NEP89 quenched the two films, and PET-MAD relaxed them, and then, with every mass set to 25 u, melted the middle of the stack at 5000 K, held it at 3200 K for 4.5 ps, cooled it to 1400 K in 9 ps and then to 100 K, and relaxed it. r²SCAN at 500 eV (PAW, Γ point, dipole correction) then relaxed it for up to 12 steps, towards 0.12 eV/Å. Atoms tagged 0 stayed where the potentials put them, and those tagged 2 moved as one body. The undoped stacks' and crystalline oxides' values were calculated beforehand in the DFT code, with the same PAW files. A threshold shift is the vacuum step of a blank, which is the same stack with a layer of HfO₂, less this stack's. The blank's layer has as many cations as this one. What HSE06 adds to the blank is taken from a blank with eight. No cell was tested for whether bonds still join the silica to the hafnia.", "check_against_measurements": "At this dose the method failed its check. With La, Al and Y, mean shifts from the blank were 0.165 V off, where predicting no shift gives 0.166, though the three came out in the measured order. From the stack with no layer, which wasn't the check's zero, they were 0.05 V off. The measured values were interpolated or scaled from other doses, and the other elements and quantities are unchecked at this one. Measured with La alone, in other stacks: −55 mV for each 10¹⁴/cm² (Suarez-Segovia et al., IEEE Electron Device Letters), and −0.35 V from a cap of unknown dose (Sato et al., VLSI Symposium 2008). No measured shift was compared for Lu.", "limits": "There is no silicon channel, gate metal or fixed charge, and the layer was put at the interface by hand. The potentials have no explicit long-range electrostatics. PET-MAD's energies favour large dipoles more than r²SCAN's do, so it probably exaggerates differences between layers. The slab's free faces can set its gap. The melt's height is fixed by an assumed volume for each oxide, which the added thickness mostly repeats.", "note": "This is one small glass. Its step scatters from glass to glass by 0.6 to 1.2 V, depending on the layer, so only the mean of many is a prediction. A state's shares are as the DFT code divides it among the atoms, and another division would give other shares.", "zero_of_the_shifts": "The blank only adds HfO₂ to HfO₂, which should shift nothing, yet its vacuum step lies 0.21 ± 0.05 V from that of the stack with no layer, for an unknown cause. So the zero of these shifts is unsure by about that much, and those from the blank were mostly more negative than the measured ones.", "threshold_shift_of_all_cells_V": {"mean": -0.319, "standard_error": 0.07, "cells": 128, "mean_from_the_stack_with_no_layer": -0.106}, "r2SCAN": {"vacuum_step_hafnia_less_silica_eV": -0.356, "slab_gap_eV": 3.846, "highest_filled_state_shares": {"O": 0.89, "Si": 0.0, "Hf": 0.03, "Lu": 0.07, "La": 0.01}, "lowest_empty_state_shares": {"O": 0.57, "Si": 0.09, "Hf": 0.2, "Lu": 0.01, "La": 0.12}, "threshold_shift_V": -0.563, "largest_force_left_eV_per_angstrom": 0.516, "dopants": {"La": {"effective_coordination_number": 3.84, "oxygen_bond_angstrom": 2.317, "share_of_its_oxygens_on_Si": 0.5, "share_of_its_oxygens_on_Hf": 0.5}, "Lu": {"effective_coordination_number": 4.63, "oxygen_bond_angstrom": 2.174, "share_of_its_oxygens_on_Si": 0.44, "share_of_its_oxygens_on_Hf": 0.78}}, "Si_O_Si_bridges": 41, "oxygens_on_one_Si": 14, "O_O_bonds": 0}, "structure_from_the_learned_potentials": {"cell_angstrom": [10.5, 10.5, 28.0], "elements": "O Si O Si O O O O O O Si O Si O O O O Si O Si O O O Si O O Si O O O O Si Si Si O O Si O Si O O O O O O O Si Si Si O Si O Si Si O Si O O O O Si O Si Si O O O O O O Si O O Hf O O Hf Hf Hf Hf O Hf O O Hf O Hf Hf Hf Hf O Hf O O O Hf O O Hf Hf O O O O O O O O O O O Hf Hf O O O O O Hf O Hf Hf O Hf Hf O O O Hf O O O O O O O Hf O O O O O O O O O Lu O La La Lu O O O", "tags": "0111001110100100101001000110011000001110001100011101000001111011111110112112122221121222211112211221122221221212112122212112111222211211111212111111111111", "positions_angstrom": [[3.092, 1.121, 7.611], [1.059, 4.665, 11.568], [5.527, 5.804, 9.507], [5.939, 9.36, 10.89], [2.183, 6.984, 5.82], [3.866, 6.94, 7.861], [1.692, 2.107, 9.695], [9.867, 7.618, 10.341], [4.377, 9.357, 10.453], [9.058, 6.115, 8.529], [2.824, 9.709, 10.746], [5.565, 9.463, 7.453], [1.804, 0.98, 8.577], [0.553, 5.153, 10.079], [3.583, 2.873, 5.797], [0.832, 9.074, 6.458], [8.934, 0.768, 9.833], [8.568, 6.41, 7.019], [1.964, 10.05, 9.408], [7.041, 9.083, 8.014], [3.903, 4.361, 8.094], [10.362, 6.287, 16.904], [1.005, 6.893, 8.132], [4.42, 4.039, 6.58], [9.868, 6.897, 6.129], [9.968, 1.431, 12.346], [5.732, 1.881, 11.024], [9.535, 0.22, 5.45], [8.294, 2.97, 8.08], [8.184, 3.183, 13.319], [2.192, 8.413, 11.472], [8.001, 0.454, 5.983], [0.483, 0.132, 6.185], [3.167, 1.306, 6.006], [6.786, 10.088, 5.245], [8.024, 4.979, 6.396], [2.833, 6.89, 11.808], [2.211, 3.477, 11.693], [9.283, 9.717, 17.624], [7.524, 7.674, 7.261], [7.779, 2.079, 5.804], [0.487, 0.898, 7.632], [6.937, 8.95, 9.607], [1.521, 7.194, 14.707], [7.997, 10.326, 7.512], [5.934, 3.531, 6.787], [3.774, 6.914, 6.216], [8.212, 2.165, 9.519], [2.634, 2.086, 11.024], [3.885, 7.016, 13.002], [7.532, 3.424, 6.728], [6.126, 0.334, 11.573], [3.947, 5.738, 8.967], [5.308, 9.598, 5.856], [4.627, 8.132, 5.504], [0.841, 7.464, 6.608], [4.285, 0.281, 5.438], [6.581, 2.022, 9.678], [5.957, 3.076, 12.068], [1.605, 5.972, 12.31], [9.326, 2.881, 12.206], [4.343, 5.45, 5.752], [10.464, 6.502, 9.355], [6.83, 4.024, 13.081], [8.677, 3.21, 10.707], [6.48, 8.081, 11.724], [4.179, 1.998, 10.599], [3.152, 6.177, 10.326], [10.156, 0.522, 18.065], [1.712, 0.873, 5.374], [4.646, 3.412, 15.118], [5.313, 6.217, 16.24], [3.714, 3.155, 20.748], [6.495, 4.968, 17.248], [9.185, 8.481, 13.302], [8.914, 8.401, 22.703], [3.398, 6.555, 15.08], [10.211, 3.15, 22.331], [2.3, 8.402, 21.23], [4.963, 3.15, 22.332], [6.435, 10.15, 20.94], [7.463, 7.544, 13.571], [10.338, 4.126, 12.434], [8.963, 6.649, 20.745], [1.344, 1.416, 17.506], [8.914, 1.403, 22.702], [10.211, 6.65, 22.33], [10.212, 10.149, 22.332], [7.548, 1.4, 21.227], [3.937, 3.233, 18.615], [2.607, 0.076, 16.804], [8.999, 3.169, 18.616], [9.273, 8.502, 18.709], [8.963, 10.149, 20.745], [3.665, 8.403, 22.706], [6.579, 1.363, 17.51], [4.379, 1.944, 14.553], [3.665, 4.907, 22.707], [2.299, 4.903, 21.231], [3.759, 6.778, 18.596], [7.093, 5.525, 12.404], [0.855, 4.9, 22.753], [3.665, 1.404, 22.705], [8.914, 4.902, 22.704], [1.186, 6.652, 20.942], [3.516, 4.52, 14.882], [8.965, 3.151, 20.744], [6.108, 8.4, 22.751], [8.428, 6.509, 14.895], [6.436, 3.15, 20.942], [2.535, 4.872, 19.15], [4.962, 10.15, 22.332], [10.167, 7.504, 15.192], [7.73, 1.61, 19.118], [6.107, 1.4, 22.753], [0.02, 3.04, 17.234], [1.185, 3.151, 20.944], [1.186, 10.152, 20.943], [7.549, 4.9, 21.227], [4.991, 1.451, 18.779], [2.298, 1.402, 21.231], [9.154, 6.523, 18.578], [5.247, 10.425, 16.805], [7.548, 8.401, 21.228], [3.847, 10.069, 18.456], [5.064, 8.348, 18.514], [6.374, 8.798, 14.544], [3.714, 10.152, 20.747], [4.962, 6.65, 22.331], [6.435, 6.65, 20.94], [3.714, 6.653, 20.747], [7.802, 4.823, 19.03], [2.5, 3.145, 17.213], [0.856, 8.401, 22.755], [2.636, 6.182, 17.024], [2.6, 8.422, 19.064], [1.203, 4.788, 17.559], [5.068, 4.977, 18.672], [2.446, 1.358, 19.123], [0.856, 1.4, 22.755], [6.057, 4.087, 14.501], [6.107, 4.899, 22.753], [7.639, 3.144, 17.069], [3.997, 8.307, 15.834], [2.484, 0.542, 11.71], [5.135, 3.212, 16.736], [7.195, 6.39, 10.415], [9.951, 9.124, 16.253], [4.092, 10.214, 14.783], [9.866, 9.878, 11.384], [6.164, 8.306, 16.631], [7.736, 10.14, 17.253], [10.332, 4.848, 19.014], [7.512, 6.753, 17.486]]}, "structure_after_r2SCAN": {"cell_angstrom": [10.5, 10.5, 28.0], "elements": "O Si O Si O O O O O O Si O Si O O O O Si O Si O O O Si O O Si O O O O Si Si Si O O Si O Si O O O O O O O Si Si Si O Si O Si Si O Si O O O O Si O Si Si O O O O O O Si O O Hf O O Hf Hf Hf Hf O Hf O O Hf O Hf Hf Hf Hf O Hf O O O Hf O O Hf Hf O O O O O O O O O O O Hf Hf O O O O O Hf O Hf Hf O Hf Hf O O O Hf O O O O O O O Hf O O O O O O O O O Lu O La La Lu O O O", "tags": "0111001110100100101001000110011000001110001100011101000001111011111110112112122221121222211112211221122221221212112122212112111222211211111212111111111111", "positions_angstrom": [[3.092, 1.121, 7.611], [1.05, 4.648, 11.572], [5.51, 5.83, 9.522], [5.879, 9.332, 10.894], [2.183, 6.984, 5.82], [3.866, 6.94, 7.861], [1.661, 2.109, 9.69], [9.827, 7.584, 10.337], [4.312, 9.308, 10.48], [9.058, 6.115, 8.529], [2.768, 9.713, 10.735], [5.565, 9.463, 7.453], [1.804, 0.98, 8.577], [0.523, 5.139, 10.088], [3.583, 2.873, 5.797], [0.832, 9.074, 6.458], [8.945, 0.74, 9.79], [8.568, 6.41, 7.019], [1.979, 10.067, 9.375], [7.041, 9.083, 8.014], [3.903, 4.361, 8.094], [10.193, 7.056, 16.789], [1.005, 6.893, 8.132], [4.42, 4.039, 6.58], [9.868, 6.897, 6.129], [9.899, 1.379, 12.421], [5.71, 1.846, 10.897], [9.535, 0.22, 5.45], [8.294, 2.97, 8.08], [8.108, 3.21, 13.287], [2.007, 8.43, 11.341], [8.001, 0.454, 5.983], [0.483, 0.132, 6.185], [3.167, 1.306, 6.006], [6.786, 10.088, 5.245], [8.024, 4.979, 6.396], [2.723, 6.953, 11.696], [2.247, 3.498, 11.657], [8.999, 10.403, 17.236], [7.524, 7.674, 7.261], [7.779, 2.079, 5.804], [0.487, 0.898, 7.632], [6.9, 8.932, 9.607], [1.336, 7.838, 14.419], [7.997, 10.326, 7.512], [5.934, 3.531, 6.787], [3.774, 6.914, 6.216], [8.22, 2.131, 9.499], [2.637, 2.1, 10.989], [3.816, 7.284, 12.804], [7.532, 3.424, 6.728], [6.089, 0.33, 11.489], [3.947, 5.738, 8.967], [5.308, 9.598, 5.856], [4.627, 8.132, 5.504], [0.841, 7.464, 6.608], [4.285, 0.281, 5.438], [6.581, 1.967, 9.569], [5.932, 3.037, 11.931], [1.589, 5.971, 12.306], [9.287, 2.835, 12.222], [4.343, 5.45, 5.752], [10.457, 6.489, 9.353], [6.757, 4.023, 12.935], [8.658, 3.149, 10.713], [6.4, 8.061, 11.729], [4.154, 1.965, 10.48], [3.08, 6.182, 10.27], [9.905, 1.193, 17.607], [1.712, 0.873, 5.374], [4.372, 3.885, 14.906], [5.593, 6.813, 15.234], [3.442, 3.948, 20.522], [6.382, 5.774, 16.772], [8.867, 8.435, 13.158], [8.642, 9.195, 22.477], [3.219, 7.119, 14.827], [9.939, 3.943, 22.105], [2.028, 9.196, 21.004], [4.691, 3.944, 22.106], [6.163, 10.944, 20.714], [6.994, 7.552, 13.744], [10.358, 4.041, 12.434], [8.691, 7.443, 20.519], [1.079, 2.179, 17.28], [8.642, 2.197, 22.476], [9.939, 7.443, 22.104], [9.94, 10.943, 22.106], [7.276, 2.194, 21.001], [3.739, 4.058, 18.358], [2.28, 0.736, 16.634], [8.709, 3.973, 18.406], [8.986, 9.285, 18.422], [8.691, 10.943, 20.519], [3.393, 9.197, 22.48], [6.297, 2.135, 17.271], [3.841, 2.48, 14.354], [3.393, 5.7, 22.481], [2.027, 5.697, 21.005], [3.43, 7.594, 18.421], [7.048, 5.507, 12.303], [0.583, 5.694, 22.527], [3.393, 2.197, 22.479], [8.642, 5.696, 22.478], [0.914, 7.446, 20.716], [3.366, 5.106, 14.72], [8.693, 3.944, 20.518], [5.836, 9.193, 22.525], [8.294, 6.684, 14.955], [6.164, 3.943, 20.716], [2.323, 5.674, 18.941], [4.69, 10.943, 22.106], [9.905, 7.983, 14.925], [7.47, 2.388, 18.868], [5.835, 2.194, 22.528], [-0.218, 3.817, 17.1], [0.913, 3.944, 20.718], [0.914, 10.946, 20.717], [7.277, 5.694, 21.001], [4.736, 2.23, 18.594], [2.026, 2.195, 21.005], [8.889, 7.304, 18.377], [4.913, 11.185, 16.592], [7.276, 9.194, 21.002], [3.59, 10.865, 18.279], [4.763, 9.104, 18.262], [6.426, 9.293, 14.352], [3.442, 10.945, 20.521], [4.69, 7.443, 22.105], [6.163, 7.444, 20.714], [3.442, 7.447, 20.521], [7.544, 5.615, 18.776], [2.275, 3.904, 17.025], [0.584, 9.194, 22.529], [2.492, 6.87, 16.772], [2.296, 9.22, 18.84], [0.952, 5.542, 17.403], [4.811, 5.843, 18.083], [2.145, 2.084, 18.899], [0.584, 2.193, 22.529], [5.864, 4.203, 14.253], [5.835, 5.693, 22.527], [7.406, 3.924, 16.817], [3.916, 8.852, 15.565], [2.502, 0.559, 11.719], [4.896, 3.765, 16.504], [7.209, 6.448, 10.421], [9.545, 9.682, 15.868], [3.419, 10.822, 14.656], [9.691, 9.806, 11.43], [5.988, 9.204, 16.385], [7.447, 10.898, 16.945], [10.084, 5.635, 18.859], [7.177, 7.584, 17.335]]}, "run_times": ["melt and quench of 2 cells with the learned potential PET-MAD, 64 runs (154 atoms): 2,233 to 4,545 s each on 4 vCPUs (AMD EPYC, Intel Xeon).", "r²SCAN relaxation, 128 runs (154 atoms): 103 to 852 s each on 16 vCPUs (AMD EPYC, Intel Xeon).", "HSE06 single point, 4 runs (154 atoms): 422 to 694 s each on 16 vCPUs (AMD EPYC)."]}